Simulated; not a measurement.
{"formula": "Sc4PtCu2Zn", "space_group": "R-3m", "property": "orbital make-up of the electronic states", "method": {"name": "r²SCAN, with Löwdin's projections of the states", "program": "our DFT code", "known_error": "In our tests on 61 crystals, our DFT code and VASP agreed within 0.05 eV on a centre and 1 point on a share nine times in ten, but another choice of orbitals often changes a share by 10 to 60% of itself, and typically moves a centre by 0.1 eV, or by 0.3 for an early metal's d and 0.7 for a metal's p."}, "notes": ["Our DFT code projects the states on free atoms' orbitals, made orthogonal by Löwdin's method, and our own script averages over energy, so counts and shares are approximate.", "A shell's centre is the mean energy of the middle 80% of its filled states, over all its element's atoms, and its marks are the means around their 10% and 90% points. Its count includes its share of the bonds, so a formally empty shell has one too.", "In our tests against measurement (in arXiv:1505.05245 and arXiv:2007.11150), r²SCAN put the d states of Zn and Cd 1.6 to 3.2 eV too high.", "Energies are from the Fermi level, and states are counted down to −12 eV, or −17 for Sc 3d and Zn 3d. A shell may have gaps between its marks, so its centre is a mean and needn't be a level. Weight in a distant band can pull a mark far out, and the centre too.", "Densities of states are of both spins, and are converged to about 5%, except beside narrow peaks and in dips. Those at the Fermi level are averaged over about 0.1 eV, so beside a steep edge they take in its tail.", "The rest of the states lies in shells that aren't named, such as most elements' outer s, or in no orbital, as between the atoms. Most metals' empty p shells aren't projected on, so their neighbours' counts and shares take in part of that weight.", "The d shell of Sc is wide enough to take in part of the neighbours' states, so its weight in the filled states and at the Fermi level can be too high.", "These states are calculated without spin–orbit coupling, which would split Pt 5d."], "structure": {"cell": {"a": 4.622, "c": 22.725}, "sites": [["Sc", "6c", 0, 0, 0.1228], ["Sc", "6c", 0, 0, 0.3734], ["Pt", "3a", 0, 0, 0], ["Cu", "6c", 0, 0, 0.2447], ["Zn", "3b", 0, 0, 0.5]], "relaxed_in": "r²SCAN", "starting_structure": "a calculated one from the Alexandria database"}, "values": {"filled_shells": {"Sc 3d": {"electrons_per_atom": 2.0, "centre_eV": -2.09, "lower_mark_eV": -4.6, "upper_mark_eV": -0.3}, "Pt 5d": {"electrons_per_atom": 9.0, "centre_eV": -4.05, "lower_mark_eV": -4.7, "upper_mark_eV": -2.8}, "Cu 3d": {"electrons_per_atom": 9.7, "centre_eV": -3.24, "lower_mark_eV": -3.8, "upper_mark_eV": -2.7}, "Zn 3d": {"electrons_per_atom": 9.9, "centre_eV": -7.3, "lower_mark_eV": -7.3, "upper_mark_eV": -7.2}}, "states_at_the_fermi_level_per_eV_per_atom": 0.53, "mean_states_per_eV_per_atom_in_ranges_from_the_fermi_level": {"−1.5 to 0 eV": 0.57, "−0.3 to 0 eV": 0.53, "0 to 0.3 eV": 0.71, "0 to 1.5 eV": 0.91}, "shares_at_the_fermi_level_percent": {"Sc 3d": 63, "Cu 3d": 5, "Pt 5d": 3, "the rest": 29}, "states_at_the_fermi_level_per_eV_per_atom_of_its_element": {"Sc 3d": 0.67, "Pt 5d": 0.11, "Cu 3d": 0.097, "Zn 3d": 0.014}}, "ground_state": {"method": "r²SCAN", "program": "our DFT code", "energy_above_hull_meV_per_atom": 0, "magnetic_order": "none"}, "notes_on_the_results": {"notes": ["Within 1.5 eV of the Fermi level the density of states, per eV and atom and averaged over about 0.1 eV, is highest (1.58) at +1.45 eV. Within 1.5 eV of the Fermi level it is lowest (0.32) at the lower end of that range."]}, "run_times": {"this_property": ["Our DFT code, r²SCAN single point with density of states (8 atoms, 9×9×9 k-mesh, 17×17×17 k-mesh for the density of states): 28 s on 16 vCPUs (AMD EPYC)."]}}